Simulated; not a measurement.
{"formula": "BaCaCu2P2", "space_group": "P-3m1", "property": "orbital make-up of the electronic states", "method": {"name": "r²SCAN, with Löwdin's projections of the states", "program": "our DFT code", "known_error": "In our tests on 61 crystals, our DFT code and VASP agreed within 0.05 eV on a centre and 1 point on a share nine times in ten, but another choice of orbitals often changes a share by 10 to 60% of itself, and typically moves a centre by 0.1 eV, or by 0.3 for an early metal's d and 0.7 for a metal's p."}, "notes": ["Our DFT code projects the states on free atoms' orbitals, made orthogonal by Löwdin's method, and our own script averages over energy, so counts and shares are approximate.", "A shell's centre is the mean energy of the middle 80% of its filled states, over all its element's atoms, and its marks are the means around their 10% and 90% points. Its count includes its share of the bonds, so a formally empty shell has one too.", "Energies are from the Fermi level, and states are counted down to −12 eV, or −17 for Ba 5p and P 3p. A shell may have gaps between its marks, so its centre is a mean and needn't be a level. Weight in a distant band can pull a mark far out, and the centre too.", "Densities of states are of both spins, and are converged to about 5%, except beside narrow peaks and in dips. Those at the Fermi level are averaged over about 0.1 eV, so beside a steep edge they take in its tail.", "The rest of the states lies in shells that aren't named, such as most elements' outer s, or in no orbital, as between the atoms. Most metals' empty p shells aren't projected on, so their neighbours' counts and shares take in part of that weight.", "The empty d shells of Ba and Ca are projected on for the shares, and not for the counts.", "The d shells of Ba and Ca are wide enough to take in part of the neighbours' states, so their weight at the Fermi level can be too high.", "These states are calculated without spin–orbit coupling, which would split Ba 5p."], "values": {"filled_shells": {"Ba 5p": {"electrons_per_atom": 6.0, "centre_eV": -13.95, "lower_mark_eV": -14.4, "upper_mark_eV": -12.8}, "Cu 3d": {"electrons_per_atom": 9.8, "centre_eV": -3.31, "lower_mark_eV": -4.2, "upper_mark_eV": -2.1}, "P 3p": {"electrons_per_atom": 4.7, "centre_eV": -3.1, "lower_mark_eV": -5.2, "upper_mark_eV": -1.2}}, "states_at_the_fermi_level_per_eV_per_atom": 0.15, "mean_states_per_eV_per_atom_in_ranges_from_the_fermi_level": {"−1.5 to 0 eV": 0.32, "−0.3 to 0 eV": 0.086, "0 to 0.3 eV": 0.2, "0 to 1.5 eV": 0.37}, "shares_at_the_fermi_level_percent": {"Ba 5d": 51, "P 3p": 21, "Cu 3d": 11, "Ca 3d": 5, "the rest": 12}, "states_at_the_fermi_level_per_eV_per_atom_of_its_element": {"Ba 5d": 0.47, "Ca 3d": 0.048, "Cu 3d": 0.05, "P 3p": 0.098}}, "structure": {"cell": {"a": 4.097, "c": 8.537}, "sites": [["Ba", "1a", 0, 0, 0], ["Ca", "1b", 0, 0, 0.5], ["Cu", "2d", "1/3", "2/3", 0.2768], ["P", "2d", "1/3", "2/3", 0.7261]], "relaxed_in": "r²SCAN", "starting_structure": "a calculated one from the Open Quantum Materials Database"}, "ground_state": {"method": "r²SCAN", "program": "our DFT code", "energy_above_hull_meV_per_atom": 5, "magnetic_order": "none"}, "notes_on_the_results": {"notes": ["Within 1.5 eV of the Fermi level the density of states, per eV and atom and averaged over about 0.1 eV, is highest (0.98) at −1.40 eV. Within 1.5 eV of the Fermi level it is lowest (0.076) at −0.15 eV."]}, "run_times": {"this_property": ["Our DFT code, r²SCAN single point with density of states, 2 runs (6 atoms, 400 k-points, 2,888-point k-mesh for the density of states): 10 to 12 s each on 16 vCPUs (AMD EPYC).", "Of these, the runs added for the analysis of the shells (methods run: r²SCAN) used 2.7 vCPU-minutes.", "Of these, the runs added for the analysis of the Fermi level (methods run: r²SCAN) used 3.2 vCPU-minutes.", "A calculation may also rest on runs that weren't added for it."]}}